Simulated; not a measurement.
{"formula": "RaPb2O2Te", "space_group": "P2_1/m", "property": "Bader charges", "method": {"name": "r²SCAN+rVV10, with Bader's analysis of the density", "program": "our DFT code", "known_error": "In our tests on over 100 crystals, our DFT code's and VASP's mean charges of an element differed by 0.01 e in the median, and by about 0.3 e at most, in perchlorates, where our DFT code's match a calculation with all the electrons."}, "notes": ["A Bader charge is not an oxidation state: in a salt it's usually smaller, and in an alloy it also counts how the atoms share the space.", "Our own script averages the atoms' charges, and gives any maximum of the density on a bond between two like atoms of a non-metal or metalloid to those atoms.", "The values leave out spin–orbit coupling.", "The remaining notes are on the crystal's structure and ground state.", "Nearly all the compounds of Ra from which the hull is built are copies of like elements' compounds, so a missing competing phase is likelier than usual.", "Without spin–orbit coupling, the gap in r²SCAN+rVV10 of a compound of Pb, Bi or Po can be far wider than the real one, as it is in PbTe and Bi₂Te₃.", "With spin–orbit coupling a gap in r²SCAN+rVV10 is usually too narrow, so it needn't be nearer the real one than the gap without."], "structure": {"cell": {"a": 7.271, "b": 6.204, "c": 7.47, "beta": 103.5}, "sites": [["Ra", "2e", 0.1795, 0.25, 0.4331], ["Pb", "2e", 0.0955, 0.25, 0.9104], ["Pb", "2e", 0.6457, 0.25, 0.193], ["O", "4f", 0.1289, 0.5033, 0.7155], ["Te", "2e", 0.6581, 0.25, 0.7771]], "relaxed_in": "r²SCAN+rVV10", "starting_structure": "a guess, made by putting other elements into another crystal's structure, with its cell estimated from like compounds, by learned potentials and a fit to DFT's volumes"}, "values": {"mean_charges_e": {"Ra": 1.56, "Pb": 1.01, "O": -1.29, "Te": -1.0}, "mean_basin_volumes_Å3": {"Ra": 29.9, "Pb": 27.9, "O": 15.6, "Te": 46.8}}, "ground_state": {"method": "r²SCAN+rVV10", "program": "our DFT code", "energy_above_hull_meV_per_atom": 0, "magnetic_order": "none"}, "run_times": {"this_property": ["Our DFT code, r²SCAN+rVV10 single point with Bader charges (12 atoms, 120 k-points): 32 s on 16 vCPUs (Intel Xeon)."]}}